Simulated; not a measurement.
{"formula": "MnAu4Sn", "space_group": "P4/mmm", "property": "Bader charges", "method": {"name": "r²SCAN, with Bader's analysis of the density", "program": "our DFT code", "known_error": "In our tests on over 100 crystals, our DFT code's and VASP's mean charges of an element differed by 0.01 e in the median, and by about 0.3 e at most, in perchlorates, where our DFT code's match a calculation with all the electrons."}, "notes": ["A Bader charge is not an oxidation state: in a salt it's usually smaller, and in an alloy it also counts how the atoms share the space.", "Our own script averages the atoms' charges, and gives any maximum of the density on a bond between two like atoms of a non-metal or metalloid to those atoms.", "Electrons between the atoms, as in an electride, count as an atom's unless the density has a maximum there.", "The values leave out spin–orbit coupling.", "The remaining notes are on the crystal's structure and ground state.", "r²SCAN can give a metal moments that are too large, or that the real one lacks, and can choose the wrong order."], "structure": {"cell": {"a": 3.591, "c": 8.58}, "sites": [["Mn", "1a", 0, 0, 0], ["Au", "2g", 0, 0, 0.3228], ["Au", "2h", 0.5, 0.5, 0.1583], ["Sn", "1d", 0.5, 0.5, 0.5]], "relaxed_in": "r²SCAN", "starting_structure": "a calculated one from the Alexandria database"}, "values": {"mean_charges_e": {"Mn": 1.07, "Au": -0.47, "Sn": 0.81}, "mean_basin_volumes_Å3": {"Mn": 11.6, "Au": 20.4, "Sn": 17.4}}, "ground_state": {"method": "r²SCAN", "program": "our DFT code", "energy_above_hull_meV_per_atom": 59, "magnetic_order": "antiferromagnetic"}, "run_times": {"this_property": ["Our DFT code, r²SCAN single point with Bader charges (12 atoms, 392 k-points, spin-polarised): 26 s on 16 vCPUs (AMD EPYC)."]}}